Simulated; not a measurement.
{"formula": "PrNiGe3", "space_group": "Cmmm", "property": "orbital make-up of the electronic states", "method": {"name": "r²SCAN, with Löwdin's projections of the states", "program": "our DFT code", "known_error": "In our tests on 61 crystals, our DFT code and VASP agreed within 0.05 eV on a centre and 1 point on a share nine times in ten, but another choice of orbitals often changes a share by 10 to 60% of itself, and typically moves a centre by 0.1 eV, or by 0.3 for an early metal's d and 0.7 for a metal's p."}, "notes": ["Our DFT code projects the states on free atoms' orbitals, made orthogonal by Löwdin's method, and our own script averages over energy, so counts and shares are approximate.", "A shell's centre is the mean energy of the middle 80% of its filled states, over all its element's atoms, and its marks are the means around their 10% and 90% points. Its count includes its share of the bonds, so a formally empty shell has one too.", "Energies are from the Fermi level, and states are counted down to −12 eV, or −17 for Pr 5d, Ge 4s and Ge 4p. A shell may have gaps between its marks, so its centre is a mean and needn't be a level. Weight in a distant band can pull a mark far out, and the centre too.", "Densities of states are of both spins, and are converged to about 5%, except beside narrow peaks and in dips. Those at the Fermi level are averaged over about 0.1 eV, so beside a steep edge they take in its tail.", "The rest of the states lies in shells that aren't named, such as most elements' outer s, or in no orbital, as between the atoms. Most metals' empty p shells aren't projected on, so their neighbours' counts and shares take in part of that weight.", "The d shell of Pr is wide enough to take in part of the neighbours' states, so its weight in the filled states and at the Fermi level can be too high.", "The remaining notes are on the crystal's structure and ground state.", "Pr is calculated as trivalent, with its 4f electrons held in the core, so their moment and levels are left out. Its PAW file is pslibrary's, regenerated with an added f projector that was set by agreement with VASP."], "caution": "The crystal's structure or ground state is in some doubt; see the notes after the results.", "values": {"filled_shells": {"Pr 5d": {"electrons_per_atom": 2.4, "centre_eV": -2.69, "lower_mark_eV": -8.3, "upper_mark_eV": -0.5}, "Ni 3d": {"electrons_per_atom": 8.9, "centre_eV": -2.31, "lower_mark_eV": -3.7, "upper_mark_eV": -1.1}, "Ge 4s": {"electrons_per_atom": 1.4, "centre_eV": -8.89, "lower_mark_eV": -11.2, "upper_mark_eV": -4.6}, "Ge 4p": {"electrons_per_atom": 2.7, "centre_eV": -3.35, "lower_mark_eV": -7.8, "upper_mark_eV": -1.0}}, "states_at_the_fermi_level_per_eV_per_atom": 0.27, "mean_states_per_eV_per_atom_in_ranges_from_the_fermi_level": {"−1.5 to 0 eV": 0.56, "−0.3 to 0 eV": 0.29, "0 to 0.3 eV": 0.24, "0 to 1.5 eV": 0.28}, "shares_at_the_fermi_level_percent": {"Ge 4p": 35, "Pr 5d": 32, "Ni 3d": 25, "Ge 4s": 4, "the rest": 3}, "states_at_the_fermi_level_per_eV_per_atom_of_its_element": {"Pr 5d": 0.43, "Ni 3d": 0.34, "Ge 4s": 0.019, "Ge 4p": 0.16}}, "structure": {"cell": {"a": 4.147, "b": 21.775, "c": 4.191}, "sites": [["Pr", "4i", 0, 0.1682, 0], ["Ni", "4j", 0, 0.3923, 0.5], ["Ge", "4i", 0, 0.4435, 0], ["Ge", "4j", 0, 0.0566, 0.5], ["Ge", "4j", 0, 0.2843, 0.5]], "relaxed_in": "r²SCAN", "starting_structure": "a calculated one from the Materials Project"}, "ground_state": {"method": "r²SCAN", "program": "our DFT code", "energy_above_hull_meV_per_atom": 7, "magnetic_order_without_4f_moments": "none"}, "notes_on_the_results": {"notes": ["Within 1.5 eV of the Fermi level the density of states, per eV and atom and averaged over about 0.1 eV, is highest (1.00) at the lower end of that range. Within 1.5 eV of the Fermi level it is lowest (0.22) at +0.40 eV.", "The remaining notes are on the crystal's structure and ground state.", "Learned potentials relaxed some other structures of this formula and put them higher, and DFT didn't calculate them, so one may still be lower."]}, "run_times": {"this_property": ["Our DFT code, r²SCAN single point with density of states (10 atoms, 9×9×9 k-mesh, 16×16×16 k-mesh for the density of states): 66 s on 16 vCPUs (AMD EPYC)."]}}